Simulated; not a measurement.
{"formula": "Rb3Be2PaO6", "space_group": "P-3m1", "property": "spin–orbit splittings at the band edges", "method": {"name": "r²SCAN with spin–orbit coupling", "program": "dft", "known_error": "In our tests on 11 semiconductors with no atom heavier than tellurium, r²SCAN's split-off energies were typically 5% under the measured ones (in Carrier and Wei, arXiv:cond-mat/0403409), while its gaps are usually too narrow, and its spin splittings have had only one test against measurement (Sakano et al., arXiv:1205.3005)."}, "notes": ["The bands, and so the gap, were made self-consistent with spin–orbit coupling, with no atom moved.", "The crystal has an inversion, which with time reversal keeps every level twofold, so no band's spins are split.", "The remaining notes are on the crystal's structure and ground state.", "Few compounds of Pa have been made, so a missing competing phase is likelier than usual.", "Where empty 5f levels set the gap, that in r²SCAN can be far narrower than a hybrid functional's, and we haven't tested it against measurement."], "values": {"r²SCAN_gap_without_the_coupling_eV": 3.31, "r²SCAN_gap_with_the_coupling_eV": 3.32, "valence_top_at": "Γ", "conduction_bottom_at": "Γ", "valence_spin_splitting_meV": 0, "valence_spin_splitting_coefficient_α_eV_Å": 0, "conduction_spin_splitting_meV": 0, "conduction_spin_splitting_coefficient_α_eV_Å": 0}, "structure": {"cell": {"a": 5.747, "c": 7.21}, "sites": [["Rb", "1a", 0, 0, 0], ["Rb", "2d", "1/3", "2/3", 0.2497], ["Be", "2d", "1/3", "2/3", 0.6824], ["Pa", "1b", 0, 0, 0.5], ["O", "6i", 0.1773, 0.8227, 0.6809]], "relaxed_in": "r²SCAN", "starting_structure": "a calculated one from the Alexandria database"}, "ground_state": {"method": "r²SCAN", "program": "dft", "energy_above_hull_meV_per_atom": 36, "magnetic_order": "none"}, "notes_on_the_results": {"notes": ["Without the coupling, neither edge is a threefold level that lies clear of the other bands, so no split-off energy is given."]}, "run_times": {"this_property": ["r²SCAN+SOC single point with band energies (12 atoms, 4×4×4 k-mesh, with a search for the band edges over many further k-points): 9 s on 16 vCPUs (Intel Xeon)."]}}